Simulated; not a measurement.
{"formula": "Pb2YNpO6", "space_group": "P2_1/c", "property": "orbital make-up of the electronic states", "method": {"name": "r²SCAN+U (U = 1 eV on Np), with Löwdin's projections of the states", "program": "dft", "known_error": "We haven't tested it with a U on an f shell, and without a U another choice of orbitals often changes a share by 10 to 60% of itself, and typically moves a centre by 0.1 eV, or by 0.3 for an early metal's d and 0.7 for a metal's p."}, "notes": ["The DFT code projects the states on free atoms' orbitals, made orthogonal by Löwdin's method, and our own script averages over energy, so counts and shares are approximate.", "A shell's centre is the mean energy of the middle 80% of its filled states, over all its element's atoms, and its marks are the means around their 10% and 90% points. Its count includes its share of the bonds, so a formally empty shell has one too.", "What a shell has below the lowest energy that is counted, as in the 2s bands of N, O and F, is left out, so its count can be short.", "Energies are from the valence-band top, and states are counted down to −12 eV, or −17 for Pb 6s. A shell may have gaps between its marks, so its centre is a mean and needn't be a level. Weight in a distant band can pull a mark far out, and the centre too.", "The U lowers the filled states of the shell that it acts on and raises the empty ones, so these figures depend on its size.", "In reality the 5f states of Np are much changed by spin–orbit coupling and by correlation, which are left out, so their figures are only a rough guide.", "The shares of the highest filled and the lowest empty state are means over any states that are degenerate with them. Those within 0.3 eV can differ, since a flatter band nearby can outweigh that state.", "The rest of the states lies in shells that aren't named, such as most elements' outer s, or in no orbital, as between the atoms. Most metals' empty p shells aren't projected on, so their neighbours' counts and shares take in part of that weight.", "The d shells of Y and Np are wide enough to take in part of the neighbours' states, so their weight in the filled states can be too high.", "These states are calculated without spin–orbit coupling, which would split Pb 6p.", "The remaining notes are on the crystal's structure and ground state.", "The ground state's moments on neptunium are the spins alone, without the orbital moments that spin–orbit coupling brings. The real moments on neptunium, and their order, may be quite different, or they may vanish.", "With spin–orbit coupling a gap in r²SCAN+U is usually too narrow, so it needn't be nearer the real one than the gap without.", "r²SCAN+U can choose the wrong magnetic order, or give one to a crystal that really has none."], "caution": "The crystal's structure or ground state is in some doubt; see the notes after the results.", "structure": {"cell": {"a": 5.926, "b": 6.082, "c": 10.672, "beta": 124.61}, "sites": [["Pb", "4e", 0.2492, 0.0467, 0.7274], ["Y", "2a", 0, 0, 0], ["Np", "2d", 0.5, 0, 0.5], ["O", "4e", 0.1621, 0.1771, 0.4816], ["O", "4e", 0.279, 0.721, 0.4649], ["O", "4e", 0.3371, 0.035, 0.2506]], "relaxed_in": "r²SCAN+U (U = 1 eV on Np)", "starting_structure": "a calculated one from the Alexandria database"}, "values": {"filled_shells": {"Pb 6s": {"electrons_per_atom": 1.8, "centre_eV": -6.26, "lower_mark_eV": -8.0, "upper_mark_eV": -1.2}, "Pb 6p": {"electrons_per_atom": 0.9, "centre_eV": -3.47, "lower_mark_eV": -4.5, "upper_mark_eV": -1.8}, "Y 4d": {"electrons_per_atom": 1.2, "centre_eV": -3.57, "lower_mark_eV": -6.4, "upper_mark_eV": -1.9}, "Np 6d": {"electrons_per_atom": 1.6, "centre_eV": -4.11, "lower_mark_eV": -7.0, "upper_mark_eV": -2.5}, "Np 5f": {"electrons_per_atom": 3.6, "centre_eV": -1.52, "lower_mark_eV": -3.3, "upper_mark_eV": -0.1}, "O 2p": {"electrons_per_atom": 4.8, "centre_eV": -2.82, "lower_mark_eV": -4.5, "upper_mark_eV": -1.4}}, "shares_within_0.3_eV_of_the_valence_band_top_percent": {"Np 5f": 73, "O 2p": 22, "Pb 6p": 2, "Y 4d": 1, "the rest": 1}, "shares_within_0.3_eV_of_the_conduction_band_bottom_percent": {"Np 5f": 85, "O 2p": 9, "Pb 6p": 3, "Y 4d": 2, "the rest": 1}, "shares_of_the_highest_filled_state_percent": {"Np 5f": 69, "O 2p": 27, "Pb 6p": 2, "Pb 6s": 1, "the rest": 2}, "shares_of_the_lowest_empty_state_percent": {"Np 5f": 82, "Pb 6p": 8, "O 2p": 6, "Y 4d": 1, "the rest": 2}}, "ground_state": {"method": "r²SCAN+U", "program": "dft", "energy_above_hull_meV_per_atom": 80, "magnetic_order": "antiferromagnetic"}, "notes_on_the_results": {"notes": ["The remaining notes are on the crystal's structure and ground state.", "The electrons with a U may settle in several states, and this is the lowest that a search found in this cell.", "The ground state's band edges weren't searched for again with spin–orbit coupling, so its gap with that may be too wide."]}, "run_times": {"this_property": ["r²SCAN+U single point with density of states (40 atoms, 36 k-points, 324-point k-mesh for the density of states, spin-polarised): 2.0 min on 16 vCPUs (AMD EPYC)."]}}